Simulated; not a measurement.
{"formula": "CaYNb2O7", "space_group": "Imma", "property": "electric field gradients and quadrupole couplings", "method": {"name": "r²SCAN", "program": "dft", "known_error": "In our tests on 74 crystals, none a known magnet or with a U, 83 quadrupole couplings lay typically 10% from the measured ones, but small ones can be far off, and in four salts with nearly degenerate d orbitals Fe's Mössbauer splittings were mostly 1.6 to 3 times too large."}, "notes": ["The gradients are for atoms at rest. Vzz is the tensor's principal value of largest size. A coupling is the size of eQVzz/h, for the isotope's tabulated quadrupole moment Q (Stone, IAEA, INDC(NDS)-0833, 2021). A site's number counts its element's sites in the structure's order.", "The gradients are those of the magnetic state, whose order, uneven filling of the orbitals or slight distortion can give a site a gradient or an asymmetry that the structure's symmetry forbids. Where it makes a site's atoms differ, the largest is given. An NQR line leaves out the hyperfine field of that order, which would split it.", "The remaining notes are on the crystal's structure and ground state.", "r²SCAN can choose the wrong magnetic order, or give one to a crystal that really has none."], "caution": "The crystal's structure or ground state is in some doubt; see the notes after the results.", "structure": {"cell": {"a": 7.167, "b": 7.434, "c": 10.439}, "sites": [["Ca", "4c", 0.25, 0.25, 0.25], ["Y", "4a", 0, 0, 0], ["Nb", "4b", 0, 0, 0.5], ["Nb", "4d", 0.25, 0.25, 0.75], ["O", "4e", 0, 0.25, 0.1183], ["O", "4e", 0, 0.25, 0.4348], ["O", "4e", 0, 0.25, 0.8451], ["O", "16j", 0.2045, 0.0434, 0.6237]], "relaxed_in": "r²SCAN", "starting_structure": "a calculated one from the Materials Project"}, "values": {"sites": {"Ca": {"Vzz_1e21_V_per_m2": -6.96, "asymmetry": 0.18, "isotope": "43Ca", "quadrupole_coupling_size_MHz": 6.86, "highest_NQR_line_MHz": 1.47}, "Y": {"Vzz_1e21_V_per_m2": -15.8, "asymmetry": 0.18}, "Nb1": {"Vzz_1e21_V_per_m2": 7.15, "asymmetry": 0.33, "Vzz_axis": "at 57° to its shortest bond (to O)", "isotope": "93Nb", "quadrupole_coupling_size_MHz": 55.3, "highest_NQR_line_MHz": 9.13}, "Nb2": {"Vzz_1e21_V_per_m2": 3.87, "asymmetry": 0.02, "Vzz_axis": "along b", "isotope": "93Nb", "quadrupole_coupling_size_MHz": 30.0, "highest_NQR_line_MHz": 5.0}, "O1": {"Vzz_1e21_V_per_m2": -0.157, "asymmetry": 0.07, "isotope": "17O", "quadrupole_coupling_size_MHz": 0.097, "highest_NQR_line_MHz": 0.029}, "O2": {"Vzz_1e21_V_per_m2": -0.99, "asymmetry": 0.17, "isotope": "17O", "quadrupole_coupling_size_MHz": 0.612, "highest_NQR_line_MHz": 0.183}, "O3": {"Vzz_1e21_V_per_m2": 1.11, "asymmetry": 0.75, "isotope": "17O", "quadrupole_coupling_size_MHz": 0.686, "highest_NQR_line_MHz": 0.189}, "O4": {"Vzz_1e21_V_per_m2": 0.88, "asymmetry": 0.6, "isotope": "17O", "quadrupole_coupling_size_MHz": 0.542, "highest_NQR_line_MHz": 0.153}}}, "ground_state": {"method": "r²SCAN", "program": "dft", "energy_above_hull_meV_per_atom": 70, "magnetic_order": "antiferromagnetic"}, "notes_on_the_results": {"notes": ["By Löwdin's projections, Nb1's d orbitals hold 2.99 electrons, and dxy + dx²−y² − (dxz + dyz)/2 − dz² is +0.05, with z along the axis of Vzz; Nb2's d orbitals hold 3.18 electrons, and dxy + dx²−y² − (dxz + dyz)/2 − dz² is +0.32, with z along the axis of Vzz. These counts move charge from anions to cations, so they compare only between sites with like neighbours, and to about 0.03 electron. A positive imbalance makes Vzz more positive, but uneven p orbitals, which aren't counted, often outweigh it.", "The remaining notes are on the crystal's structure and ground state.", "Without a U, the gap in r²SCAN of a compound with moments on an open d shell can be several times too narrow."]}, "run_times": {"this_property": ["r²SCAN single point with electric field gradients, 2 runs (22 atoms, spin-polarised): 86 s (7×7×7 k-mesh) and 2.5 min (9×9×9 k-mesh) on 16 vCPUs (Intel Xeon).", "r²SCAN single point (22 atoms, 384 k-points, spin-polarised): 2.2 min on 16 vCPUs (Intel Xeon).", "Together these used 99 vCPU-minutes."]}}